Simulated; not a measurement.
{"formula": "SrTi4(PO4)6", "space_group": "R-3", "property": "elastic stiffness", "method": {"name": "r²SCAN, from the stresses under strains of about 1% with the atoms relaxed, at 0 K", "program": "dft", "known_error": "In our tests of r²SCAN on semiconductors and insulators without moments, the bulk modulus was typically 6% from the measured one (167 crystals), and the shear modulus 4%, mostly too high (57)."}, "notes": ["The constants are the independent ones, in Voigt's notation, with x along a and y in the plane of a and b.", "The first three moduli are a polycrystal's, as Hill's means of Reuss's and Voigt's bounds, and they give the sound speeds and the Debye temperature. The hydrostatic bulk modulus is a single crystal's, in the limit of zero pressure. The minimum conductivity is Cahill's estimate of what vibrations alone would carry in the same solid fully disordered, at high temperature, and isn't the crystal's.", "An elastically stable crystal can still have unstable vibrations.", "The remaining notes are on the crystal's structure and ground state.", "In a wide-gap oxide of Ti, V, Nb, Ta, Mo or W, the gap in r²SCAN is typically 0 to 15% below the measured edge of absorption, by our tests."], "values": {"bulk_modulus_GPa": 68.0, "shear_modulus_GPa": 55.2, "young_modulus_GPa": 130, "poisson_ratio": 0.18, "elastically_stable": true, "elastic_constants_GPa": {"C11": 120, "C12": 6.0, "C13": 57.6, "C33": 177, "C44": 67.3, "C14": -11.1, "C15": -2.2}, "density_g_per_cm3": 3.11, "hydrostatic_bulk_modulus_GPa": 62.7, "bulk_modulus_bounds_GPa": [62.7, 73.2], "shear_modulus_bounds_GPa": [52.5, 58.0], "universal_anisotropy_index": 0.7, "bulk_over_shear_modulus": 1.23, "young_moduli_along_x_y_z_GPa": [98.0, 98.0, 124], "linear_compressibilities_along_x_y_z_per_TPa": [7.64, 7.64, 0.68], "longitudinal_sound_speed_km_per_s": 6.75, "transverse_sound_speed_km_per_s": 4.22, "mean_sound_speed_km_per_s": 4.64, "debye_temperature_K": 589, "minimum_lattice_thermal_conductivity_W_per_m_K": 1.5}, "structure": {"cell": {"a": 8.323, "c": 22.684}, "sites": [["Sr", "3a", 0, 0, 0], ["Ti", "6c", 0, 0, 0.1492], ["Ti", "6c", 0, 0, 0.3548], ["P", "18f", 0.003, 0.2856, 0.7482], ["O", "18f", 0.0142, 0.1889, 0.0908], ["O", "18f", 0.0142, 0.8187, 0.1942], ["O", "18f", 0.0716, 0.2179, 0.4002], ["O", "18f", 0.0767, 0.2187, 0.6976]], "relaxed_in": "r²SCAN", "starting_structure": "a calculated one from the Materials Project"}, "ground_state": {"method": "r²SCAN", "program": "dft", "energy_above_hull_meV_per_atom": 0, "magnetic_order": "none"}, "run_times": {"this_property": ["r²SCAN relaxation in a fixed cell for the elastic constants, 5 runs (35 atoms, 50 k-points): from 16 s (4 steps) to 55 s (6 steps) on 16 vCPUs (AMD EPYC), summing to 3.5 min."]}}